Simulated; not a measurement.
{"step": "Si2H6* + Cl* → SiH3SiH2* + HCl*", "face": "Mo₃Si(110)", "about": "Part of a network of reactions for the thermal atomic layer deposition of Mo3Si on itself. The slab was cut from the crystal at rev-vdW-DF2's lattice (a = 4.891 Å), and is 6.7 Å thick, with its lowest 44% of atoms held and Si outermost. In rev-vdW-DF2 it had the lowest surface energy of 15 endings of 5 low-index faces that aren't polar, each in its smallest cell, at chemical potentials midway between those of the film's equilibria with its two neighbouring solids. In rev-vdW-DF2's tests of this slab with Cl, CO and an adatom, a finer k-mesh than the energies' moved an energy of adsorption by up to 0.008 eV (0.5%), a wider cell (where the site was the same) by 0.005 eV (0.3%), and more held layers by 0.05 eV (3.1%), where the percentages are of those energies' mean size.", "method": "Plane-wave PAW DFT in our DFT code. rev-vdW-DF2 made the structures and vibrations, from starts that learned potentials proposed, and r²SCAN+rVV10, optB88-vdW and RPBE are single points on those structures. optB88-vdW is close kin to rev-vdW-DF2, so their agreement shows little, and RPBE has no dispersion, so it binds large fragments too weakly. A star marks what is adsorbed. Each fragment is alone in its cell on a clean face, where a film that grows is crowded and rough. Energies are electronic, with no zero-point energy unless they say so. The slab is Mo48Si24, with its lowest 32 atoms held, in a cell of 1.35 nm² by 22.5 Å, with a dipole correction. Its k-mesh is 2×2 shifted for structures and 3×3 shifted for energies, which are extrapolated from a Gaussian smearing of 0.2 eV. Each energy had a search for lower electronic states. rev-vdW-DF2's also tested for a magnet, and the other methods have spin only where it found one. Wavenumbers are with the slab held still, so by the reduced mass the stretch of a bond to one of its atoms is too low, by up to about half where that atom is much the lighter. Reactants and products are each at their lowest found, and apart, from runs that aren't among those timed here. For a metal complex that any cycle doses, a whole silane, H2, O2, O3 and N2O, that is only among the forms in which it lands from the gas. Atoms count as bonded within 1.22 times the sum of their covalent radii plus 0.1 Å, and hollows of different stacking aren't told apart.", "search": "The learned potential PET-MAD began 18 scans and 40 guesses with the bonds half made, and refined the lowest, which it also tried at 24 other places. Another learned potential climbed from 32 copies of the lowest tops. DFT tried 3 of the lowest paths, and a lower one may exist. Moves between sites and conformers are taken to be faster than the step. One calculator jumped between all these structures, which is the likely cause of any warning on its trajectory's energy.", "known_errors": ["Against 15 barriers of small molecules on Ru, Rh, Ir and NiAl, derived from measurements (three are those of functionals that match molecular beams, one of them RPBE), the mean absolute error was 0.41 eV (46% of the mean size) in rev-vdW-DF2, 0.50 (55%) in r²SCAN+rVV10, 0.35 (39%) in optB88-vdW and 0.16 (18%) in RPBE. On average rev-vdW-DF2 put the 7 from the gas 0.56 eV (77%) too low, the 5 splittings on the surface 0.29 eV (31%) too low and the 3 recombinations 0.28 eV (22%) too high. In rev-vdW-DF2, 29 differences between them of over 0.2 eV (0.87 on average) were 58% off, and 86% had the right sign. So rev-vdW-DF2 missed our pass mark (0.2 eV and 25%, with differences under 50% off and 85% right in sign). RPBE met it. Trends between faces are barely tested. No measured case had a halogen, a precursor or a large ligand, or was on Mo or a silicide.", "A random 162 steps were searched again on PET-MAD alone, about three times as hard and from another seed. In rev-vdW-DF2 its top was over 0.1 eV lower (about 14% of a typical barrier) in 24, and that much higher in 11. Only 10 of the lower ones were converged saddles that lead to the products, and those were at most 0.5 eV lower.", "As a test of the program alone, VASP made r²SCAN+rVV10 single points on the same structures for 1099 steps of smaller fragments without spin. Its barriers differed from our DFT code's by a mean 0.004 eV (0.6% of their mean size), and by at most 0.03."], "outcome": "The top is a saddle that was converged on DFT's forces, with a negative curvature along its mode. DFT relaxations from its two sides gave the structures before and after it. Those could stop at 0.05 eV/Å, so either may be a shelf and no true minimum.", "top_above_the_reactants_eV": {"rev-vdW-DF2": 0.47, "r²SCAN+rVV10": 0.46, "optB88-vdW": 0.59, "RPBE": 0.55, "range": "0.13 eV, 25% of their mean size (0.13 eV without RPBE)"}, "rates": {"about": "By transition-state theory, at kT/h over the highest in free energy of the top and the two sides, with no tunnelling, diffusion or count of equivalent paths. Where two fragments meet, a constant is per site, and is to be multiplied by both coverages. The adsorbate's atoms vibrate harmonically on a rigid slab, with imaginary modes and those under 50 cm⁻¹ raised to that, which understates the entropy of what is loosely bound.", "°C": [200, 300, 400], "forward": {"rev-vdW-DF2_zero_point_change_to_the_top_eV": -0.1, "rev-vdW-DF2_prefactor_over_the_top_at_300_°C_per_s": "3.0e+12", "log10_rate_constant_per_s": {"rev-vdW-DF2": [8.5, 9.2, 9.7], "r²SCAN+rVV10": [8.6, 9.3, 9.9], "optB88-vdW": [7.2, 8.2, 8.8], "RPBE": [7.7, 8.6, 9.2], "range": [1.4, 1.1, 1.1], "range_without_RPBE": [1.4, 1.1, 1.1]}}, "backward": {"rev-vdW-DF2_zero_point_change_to_the_top_eV": -0.07, "rev-vdW-DF2_prefactor_over_the_top_at_300_°C_per_s": "5.8e+11", "log10_rate_constant_per_s": {"rev-vdW-DF2": [12.3, 12.2, 12.1], "r²SCAN+rVV10": [12.2, 12.1, 12.0], "optB88-vdW": [12.1, 12.0, 12.0], "RPBE": [11.1, 11.2, 11.3], "range": [1.2, 1.0, 0.8], "range_without_RPBE": [0.2, 0.2, 0.1]}}}, "in_rev-vdW-DF2": {"apart": {"Si2H6*": "Si to 2 Mo and 2 Si; H to 1 Mo; Si to 1 Mo and 1 Si; H to 1 Si", "Cl*": "Cl to 1 Mo and 1 Si", "HCl*": "no bond to the slab", "SiH3SiH2*": "Si to 2 Mo and 1 Si; H to 1 Mo (×2); Si to 2 Mo and 2 Si"}, "along_the_path": {"before": {"eV_against_the_top_on_the_structures_mesh": -0.51, "parting_Si1–H4_Å": 1.7, "forming_H4–Cl9_Å": 2.54, "bonded": "Si to 2 Mo and 1 Si; H to 1 Mo (×2); H to 1 Si; Si to 2 Mo and 2 Si; Cl to 1 Mo"}, "top": {"eV_against_the_top_on_the_structures_mesh": 0.0, "parting_Si1–H4_Å": 2.24, "forming_H4–Cl9_Å": 1.47, "bonded": "Si to 2 Mo and 1 Si; H to 1 Mo (×2); Si to 2 Mo and 2 Si; Cl to 1 Mo"}, "after": {"eV_against_the_top_on_the_structures_mesh": -0.01, "parting_Si1–H4_Å": 2.5, "forming_H4–Cl9_Å": 1.36, "bonded": "Si to 2 Mo and 1 Si; H to 1 Mo (×2); Si to 2 Mo and 2 Si; Cl to 1 Mo"}}, "at_the_top": {"bonds_to_the_slab_Å": {"Si1–Si(s)": [2.3], "Si1–Mo(s)": [2.51, 2.62], "H2–Mo(s)": [1.84], "Si5–Mo(s)": [2.6, 2.65], "Si5–Si(s)": [2.75, 2.78], "H8–Mo(s)": [1.83], "Cl9–Mo(s)": [2.63]}, "own_bonds_Å": {"Si1–H2": 1.7, "Si1–H3": 1.49, "Si1–Si5": 2.75, "Si5–H6": 1.52, "Si5–H7": 1.51, "Si5–H8": 1.68, "H4–Cl9": 1.47}, "bader_charge_e": -0.67, "bader_charges_e": {"Si1": 0.95, "H2": -0.53, "H3": -0.6, "H4": 0.17, "Si5": 1.57, "H6": -0.65, "H7": -0.63, "H8": -0.54, "Cl9": -0.42}, "work_function_eV": {"clean": 4.7, "with_it": 4.63}, "d_band_centre_of_the_bonded_atoms_when_clean_eV": -0.28, "largest_move_of_a_slab_atom_Å": 0.19, "wavenumbers_cm-1": "231i 81 137 144 171 187 249 282 296 343 464 477 496 537 590 627 637 730 927 995 1165 1217 1493 1499 1983 2061 2131", "structure_Å": "Si1 0.00 0.00 1.53; H2 0.10 -1.69 1.40; H3 0.07 0.01 3.02; H4 2.21 -0.26 1.81; Si5 -2.47 1.19 1.69; H6 -2.44 -0.07 2.55; H7 -2.55 2.29 2.71; H8 -4.12 1.19 1.37; Cl9 3.33 -1.17 2.08; Mo(s) -0.08 -1.75 -0.43; Mo(s) -0.94 1.29 -0.41; Si(s) 1.62 0.57 0.00; Mo(s) -4.02 1.07 -0.45; Si(s) -2.48 -0.96 -0.07; Si(s) -2.50 3.32 -0.04; Mo(s) 3.18 -1.50 -0.53"}}, "run_times": ["a search for a fragment's poses with the learned potential PET-MAD (80 atoms): 496 s on 16 vCPUs (AMD EPYC).", "a search for a step's saddles with the learned potential PET-MAD (81 atoms): 1,785 s on 16 vCPUs (AMD EPYC).", "rev-vdW-DF2 search for a saddle and its ends in our DFT code, with the learned potential PET-MAD choosing the steps, 2 runs (81 atoms): 344 to 2,755 s each on 16 vCPUs (AMD EPYC).", "rev-vdW-DF2 relaxation of a slab in our DFT code (72 atoms): 31 s on 16 vCPUs (AMD EPYC).", "rev-vdW-DF2 single point on a slab in our DFT code, with a search for lower electronic states, 3 runs (72 to 81 atoms): 19 to 307 s each on 16 vCPUs (AMD EPYC).", "r²SCAN+rVV10 single point on a slab in our DFT code, with a search for lower electronic states, 2 runs (72 to 81 atoms): 95 to 176 s each on 16 vCPUs (AMD EPYC).", "optB88-vdW single point on a slab in our DFT code, with a search for lower electronic states, 2 runs (72 to 81 atoms): 30 to 136 s each on 16 vCPUs (AMD EPYC, Intel Xeon).", "RPBE single point on a slab in our DFT code, with a search for lower electronic states, 2 runs (72 to 81 atoms): 39 to 67 s each on 16 vCPUs (AMD EPYC).", "searches for saddles and their ends with a learned potential, and not DFT (81 atoms): 18 s on one shared H100.", "rev-vdW-DF2 force constants of an adsorbate by finite differences in our DFT code, 2 runs (81 atoms): 376 to 407 s each on 16 vCPUs (AMD EPYC)."]}